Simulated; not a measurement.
{"formula": "SrCaAuBi", "space_group": "F-43m", "property": "Raman spectrum", "method": {"name": "harmonic modes at Γ, from force constants by displacements in r²SCAN+rVV10, and Born charges and Raman tensors by perturbation theory in r²SCAN, with Placzek's formula for a powder's areas at 532 nm and 300 K, off resonance", "program": "The DFT code, with our own scripts for the modes, their symmetries and their areas", "known_error": "In our tests on 40 insulators, half of 110 measured Raman lines were met within 1.4%, and nine in ten within 7%."}, "notes": ["Strongest means of largest area. Widths aren't calculated, and a narrow line may stand taller.", "Only a few kinds of bond are examined in naming a mode's motion, so it may also stretch others.", "The vibrations are calculated without spin–orbit coupling, which can shift them with such heavy atoms.", "Stability away from Γ wasn't calculated.", "The remaining notes are on the crystal's structure and ground state.", "The ground state's two gaps alone don't show whether spin–orbit coupling has inverted the bands.", "Without spin–orbit coupling, the gap in r²SCAN+rVV10 of a compound of Pb, Bi or Po can be far wider than the real one, as it is in PbTe and Bi₂Te₃.", "With spin–orbit coupling a gap in r²SCAN+rVV10 is usually too narrow, unless the bands are inverted, so it needn't be nearer the real one than the gap without."], "caution": "Some of these results are doubtful; see the notes after them.", "values": {"lines_allowed_by_symmetry": 3, "strongest_line_cm-1": null, "strongest_line_percent_of_area": null, "strongest_line_efficiency_1e-9_per_cm_per_sr": null, "total_efficiency_1e-9_per_cm_per_sr": null, "lines": [{"frequency_cm-1": 40, "symmetry": "T2", "area_percent_of_strongest": null, "kinetic_energy_and_motion": "Au 63%, Bi 27%"}, {"frequency_cm-1": 114, "symmetry": "T2", "area_percent_of_strongest": null, "kinetic_energy_and_motion": "Sr 55%, Bi 33%; stretches Sr–Bi"}, {"frequency_cm-1": 150, "symmetry": "T2", "area_percent_of_strongest": null, "kinetic_energy_and_motion": "Ca 76%, Sr 23%; stretches Ca–Bi"}], "optical_modes_by_where_symmetry_allows_them": {"Raman and infrared": "3T2"}, "mean_electronic_permittivity": 27.65}, "structure": {"cell": {"a": 7.726}, "sites": [["Sr", "4a", 0, 0, 0], ["Ca", "4b", 0.5, 0.5, 0.5], ["Au", "4c", 0.25, 0.25, 0.25], ["Bi", "4d", 0.75, 0.75, 0.75]], "relaxed_in": "r²SCAN+rVV10", "starting_structure": "a calculated one from the Alexandria database"}, "ground_state": {"method": "r²SCAN+rVV10", "program": "dft", "energy_above_hull_meV_per_atom": 54, "magnetic_order": "none"}, "notes_on_the_results": {"notes": ["In r²SCAN+rVV10 the least direct gap is only 0.54 eV, under our limit of 0.7 eV, below which a response of third order depends strongly on the gap, and may not be converged. So the lines' areas are unsettled, and nothing that rests on them counts as a value.", "Its lines under 50 cm⁻¹ aren't counted among the strongest, in the shares or in the efficiencies. They lie close to the laser's own line, and their areas go nearly as the inverse square of an unsure frequency. As calculated, and in percent of the strongest line above 50 cm⁻¹, the area is 21 at 40 cm⁻¹.", "By the unsettled areas, the line of largest area above 50 cm⁻¹, at 114 cm⁻¹ and of symmetry T2, has an efficiency of 6830 × 10⁻⁹ per cm and steradian, and 60% of the area of all the transverse lines above 50 cm⁻¹. Together, they have 11462 × 10⁻⁹ per cm and steradian.", "The line at 150 cm⁻¹ is 68% as strong as the strongest, so the calculation's error could make them change places.", "With a least direct gap of only 0.54 eV in r²SCAN+rVV10, the Raman strengths are rough, and in our test a gap of 1.2 eV gave ZnO the wrong strongest line. They grow fast as a gap narrows, so any error in the gap shows in them, and a laser of 2.33 eV that is near the real gap, or above it, gives other strengths, by resonance.", "Polar modes are given at their transverse frequencies, with only the Raman area that is scattered within about 15 cm⁻¹ of those. Their longitudinal and oblique waves scatter at other frequencies, up to 157 cm⁻¹, and are left out of the lines, the total and the shares."]}, "run_times": {"this_property": ["r²SCAN+rVV10 finite-difference Γ-point phonons with their ground state (4 atoms, 7×7×7 k-mesh): 16 s on 16 vCPUs (AMD EPYC).", "r²SCAN DFPT permittivity and Born charges with their ground state (4 atoms, 7×7×7 k-mesh, 11×11×11 k-mesh for the density and further k-points of its own for the field's response): 2.1 min on 4 vCPUs (AMD EPYC).", "r²SCAN DFPT Raman tensors and χ⁽²⁾ with their ground state (4 atoms, 5×5×5 k-mesh, 8×8×8 k-mesh for the density and further k-points of its own for the field's response): 9.6 min on 16 vCPUs (AMD EPYC).", "Together these used 2.8 vCPU-hours."]}}